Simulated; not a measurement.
{"formula": "LiCaGe", "space_group": "Pnma", "property": "electric field gradients and quadrupole couplings", "method": {"name": "r²SCAN", "program": "dft", "known_error": "In our tests on 74 crystals, 83 quadrupole couplings of various elements lay typically 10% from the measured ones, and within 25% four times in five, though small ones can be far off."}, "notes": ["The gradients are for atoms at rest. Vzz is the tensor's principal value of largest size. A coupling is the size of eQVzz/h, for the isotope's tabulated quadrupole moment Q (Stone, IAEA, INDC(NDS)-0833, 2021)."], "caution": "Some of these results are doubtful; see the notes after them.", "structure": {"cell": {"a": 7.227, "b": 4.497, "c": 7.936}, "sites": [["Li", "4c", 0.1722, 0.25, 0.0775], ["Ca", "4c", 0.0041, 0.25, 0.7056], ["Ge", "4c", 0.2914, 0.25, 0.4081]], "relaxed_in": "r²SCAN", "starting_structure": "a calculated one from the Materials Cloud three-dimensional crystals database, as copied in the data set Massive Atomic Diversity"}, "values": {"sites": {"Li": {"Vzz_1e21_V_per_m2": 0.05, "asymmetry": 0.66, "Vzz_axis": "at 76° to its shortest bond (to Ge)", "isotope": "7Li", "quadrupole_coupling_size_MHz": 0.049, "highest_NQR_line_MHz": 0.026}, "Ca": {"Vzz_1e21_V_per_m2": 0.77, "asymmetry": 0.48, "isotope": "43Ca", "quadrupole_coupling_size_MHz": 0.763, "highest_NQR_line_MHz": 0.16}, "Ge": {"Vzz_1e21_V_per_m2": 10.2, "asymmetry": 0.17, "isotope": "73Ge", "quadrupole_coupling_size_MHz": 48.3, "highest_NQR_line_MHz": 8.03}}}, "ground_state": {"method": "r²SCAN", "program": "dft", "energy_above_hull_meV_per_atom": 70, "magnetic_order": "none"}, "notes_on_the_results": {"notes": ["At Ca and Ge, a coarser mesh of k-points may change the gradient by up to a quarter, or by 0.04 × 10²¹ V/m² where it is small.", "The remaining notes are on the crystal's structure and ground state.", "Another structure of this formula, one built by analogy with a form of LiCaSn, in space group P-6m2, lies 41 meV per atom below the crystal."]}, "run_times": {"this_property": ["r²SCAN single point with electric field gradients, 2 runs (12 atoms): 11 s (360 k-points) and 15 s (672 k-points) on 16 vCPUs (AMD EPYC)."]}}